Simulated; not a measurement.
{"formula": "ScZr2Zn9", "space_group": "R-3m", "property": "Bader charges", "method": {"name": "r²SCAN, with Bader's analysis of the density", "program": "our DFT code", "known_error": "In our tests on over 100 crystals, our DFT code's and VASP's mean charges of an element differed by 0.01 e in the median, and by about 0.3 e at most, in perchlorates, where our DFT code's match a calculation with all the electrons."}, "notes": ["Sites are numbered by element in the order of the structure's list, and are given only where an element's atoms differ by 0.05 e or more.", "A Bader charge is not an oxidation state: in a salt it's usually smaller, and in an alloy it also counts how the atoms share the space.", "Our own script averages the atoms' charges, and gives any maximum of the density on a bond between two like atoms of a non-metal or metalloid to those atoms.", "Electrons between the atoms, as in an electride, count as an atom's unless the density has a maximum there.", "The remaining notes are on the crystal's structure and ground state.", "r²SCAN can give a metal moments that are too large, or that the real one lacks, and can choose the wrong order."], "values": {"mean_charges_e": {"Sc": 1.51, "Zr": 1.21, "Zn": -0.44}, "charges_of_unlike_sites_e": {"Zn1": -0.47, "Zn2": -0.32, "Zn3": -0.47}, "mean_basin_volumes_Å3": {"Sc": 13.1, "Zr": 16.6, "Zn": 16.3}}, "structure": {"cell": {"a": 5.192, "c": 24.784}, "sites": [["Sc", "3a", 0, 0, 0], ["Zr", "6c", 0, 0, 0.144], ["Zn", "3b", 0, 0, 0.5], ["Zn", "6c", 0, 0, 0.3349], ["Zn", "18h", 0.1635, 0.8365, 0.2495]], "relaxed_in": "r²SCAN", "starting_structure": "a calculated one from the Alexandria database"}, "ground_state": {"method": "r²SCAN", "program": "our DFT code", "energy_above_hull_meV_per_atom": 11, "magnetic_order": "ferromagnetic"}, "run_times": {"this_property": ["Our DFT code, r²SCAN single point with Bader charges (12 atoms, 784 k-points, spin-polarised): 51 s on 16 vCPUs (AMD EPYC)."]}}